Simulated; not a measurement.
{"formula": "Cu2Mo(NH3)4(CN)8", "space_group": "Fdd2", "property": "relaxed structure and formation energy", "method": {"name": "r²SCAN+rVV10", "program": "dft", "known_error": "On molecular and organic crystals with hydrogen in our tests, none with a Hubbard U, it put 14 formation energies 0.1 eV per atom below their measured enthalpies, and made volumes 5% too small, on average. Its competing phases and elements may have used any of our builds. Put on one zero, their energies agreed within 0.13 meV per atom in nine of ten, but about one magnetic run in fifty ended in another state."}, "notes": ["The hull is built from a list of measured and predicted phases of these elements, in the same method. Most of those were relaxed by a learned potential and then loosely by DFT, which in a few left the potential's cell as it was.", "In our tests the cohesive energies of 22 transition metals missed by 0.4 eV per atom on average, and a compound carries its elements' errors in proportion.", "The formation energy leaves out zero-point energy, which matters with so much hydrogen, and in our tests those of compounds rich in N–H bonds lay 0.06 to 0.19 eV per atom below their measured enthalpies.", "A label such as C1 counts that element's sites, in the structure's order.", "Our list of phases has no other structure of this formula, so none was compared.", "Without a U, the gap in r²SCAN+rVV10 of a compound with moments on an open d shell can be several times too narrow.", "r²SCAN+rVV10 can choose the wrong magnetic order, or give one to a crystal that really has none."], "caution": "Some of these results are doubtful; see the notes after them.", "structure": {"cell": {"a": 16.156, "b": 22.655, "c": 8.967}, "sites": [["Cu", "16b", 0.0656, 0.2079, -0.0015], ["Mo", "8a", 0, 0, 0.2179], ["C", "16b", 0.0143, 0.4414, 0.907], ["C", "16b", 0.0298, 0.0861, 0.1404], ["C", "16b", 0.0773, 0.4848, 0.5282], ["C", "16b", 0.1259, 0.0049, 0.2853], ["N", "16b", 0.018, 0.1737, 0.8094], ["N", "16b", 0.0247, 0.4112, 0.0105], ["N", "16b", 0.0511, 0.1306, 0.0891], ["N", "16b", 0.0549, 0.2588, 0.5696], ["N", "16b", 0.0938, 0.285, 0.8984], ["N", "16b", 0.1165, 0.4807, 0.4204], ["H", "16b", -0.0191, 0.2026, 0.7541], ["H", "16b", 0.0164, 0.3627, 0.3332], ["H", "16b", 0.0632, 0.1617, 0.7365], ["H", "16b", 0.07, 0.2885, 0.7936], ["H", "16b", 0.0708, 0.3195, 0.959], ["H", "16b", 0.094, 0.0411, 0.6376]], "relaxed_in": "r²SCAN+rVV10", "before_relaxation": {"source": "a measured one from the Crystallography Open Database", "space_group": "Fdd2", "cell": {"a": 16.388, "b": 23.059, "c": 9.008}, "sites": [["Cu", "16b", 0.0653, 0.2059, 0], ["Mo", "8a", 0, 0, 0.2169], ["C", "16b", 0.0144, 0.4426, 0.9072], ["C", "16b", 0.0294, 0.085, 0.1381], ["C", "16b", 0.0771, 0.4833, 0.5275], ["C", "16b", 0.1246, 0.0065, 0.2851], ["N", "16b", 0.0212, 0.1728, 0.8106], ["N", "16b", 0.0234, 0.4141, 0.0091], ["N", "16b", 0.0492, 0.1293, 0.0899], ["N", "16b", 0.0576, 0.2612, 0.5673], ["N", "16b", 0.0923, 0.2821, 0.9057], ["N", "16b", 0.1164, 0.4774, 0.4241], ["H", "16b", 0.0002, 0.1884, 0.727], ["H", "16b", 0.0105, 0.362, 0.3248], ["H", "16b", 0.0503, 0.137, 0.8012], ["H", "16b", 0.0719, 0.2831, 0.8227], ["H", "16b", 0.089, 0.3108, 0.9655], ["H", "16b", 0.1122, 0.032, 0.6075]]}}, "values": {"formation_energy_eV_per_atom": 0.024, "energy_above_hull_meV_per_atom": 269, "cohesive_energy_eV_per_atom": 4.59, "band_gap_eV": 1.23, "gap_is_direct": true, "least_direct_gap_eV": 1.23, "density_g_per_cm3": 2.02, "volume_Å3_per_atom": 11.72, "magnetic_order": "ferromagnetic", "kind_of_order_is_decided_in_this_method": false, "net_moment_μB_per_formula_unit": 2.0, "dimensions_of_bonding": 3, "is_polar": true, "nearest_neighbours_Å": {"N–H": 1.02, "C–N": 1.16, "Cu–N": 1.95, "Mo–C": 2.12}, "neighbours": {"Cu": "5 N at 1.95 to 2.18 Å [CuN₅ square pyramid]", "Mo": "8 C at 2.12 to 2.17 Å [MoC₈ square antiprism]", "C1, C2, C3 and C4": "1 N at 1.16 to 1.17 Å and 1 Mo at 2.12 to 2.17 Å (N–C–Mo 174 to 178°)", "N1 and N5": "3 H at 1.02 Å and 1 Cu at 2.02 Å", "N2": "1 C at 1.17 Å", "N3 and N6": "1 C at 1.16 Å and 1 Cu at 1.95 to 1.96 Å (C–N–Cu 169 to 170°)", "N4": "1 C at 1.16 Å and 1 Cu at 2.18 Å (C–N–Cu 144°)", "H1, H5 and H6": "1 N at 1.02 Å, facing 1 N at 2.26 to 2.48 Å (N–H···N 113 to 159°)", "H2": "1 N at 1.02 Å, facing 1 N at 2.98 Å (N–H···N 131°, beyond van der Waals contact)", "H3": "1 N at 1.02 Å, facing 1 N at 2.63 Å (N–H···N 132°)", "H4": "1 N at 1.02 Å, facing 1 N at 2.13 Å (N–H···N 153°)"}, "lowest_mixture_of_other_formulas": [{"formula": "C3H6N6", "space_group": "P2_1/c", "share_of_atoms": 0.714, "formation_energy_eV_per_atom": -0.23}, {"formula": "MoN2H2", "space_group": "R3m", "share_of_atoms": 0.143, "formation_energy_eV_per_atom": -0.564, "structure_is_from": "our own calculations"}, {"formula": "C", "share_of_atoms": 0.086}, {"formula": "Cu", "share_of_atoms": 0.057}], "energy_above_that_mixture_meV_per_atom": 269}, "measured": ["Measured at 296 K: a = 16.388 Å, b = 23.059 Å and c = 9.008 Å (Hozumi et al., Crystal Growth & Design, 2006; COD 4508688). The relaxed volume is 3.6% smaller. In the measured cell, the relaxed fractional coordinates put every atom but H within 0.10 Å of its measured place, and every H within 0.84 Å. A measured place of H is often rough, above all where it was found with X-rays, which hardly see H and put it too near the atom that it is bonded to. One C atom's nearest N in the measured crystal lies at 1.14 Å, and in the relaxed one those two lie 1.17 Å apart. Either the calculation or the measurement may be at fault, since published coordinates are often much less sure than the cell."], "notes_on_the_results": {"notes": ["DFT reaches this structure both by itself and after a learned potential has taken the relaxation's first steps. No distortion of lower symmetry was looked for, except any that an order of spins or orbitals brings, so the crystal may be unstable against one.", "The lowest orders that were compared lie within 1 meV per magnetic atom of each other, so in this method the crystal would order only below about 10 K, if at all, unless other pairs of spins couple more strongly.", "The formation energy is relative to fcc Cu, bcc Mo, graphite, N₂ molecules and H₂ molecules.", "The magnetic order is undecided, since the lowest states are too close to rank with confidence.", "The gap depends on the order: in r²SCAN+rVV10 and on the same k-points, another state, with opposed spins and no net moment, has a gap that is 0.06 eV wider.", "The band gap is direct, at Γ. Both edges of the gap belong to the minority spin."]}, "run_times": {"relaxation_and_ground_state": ["The learned potential PET-MAD, first guess at the structure, which DFT may not use (70 atoms): 48 s on 4 vCPUs (AMD EPYC).", "r²SCAN+rVV10 single point, 14 runs: from 9 s (70 atoms, 12 k-points, light settings) to 1.8 min (70 atoms, 75 k-points, spin-polarised) on 16 vCPUs (AMD EPYC), summing to 9.0 min.", "r²SCAN+rVV10 relaxation, 2 runs (70 atoms, 12 k-points, spin-polarised): 55 s (8 steps) and 73 s (12 steps) on 16 vCPUs (AMD EPYC).", "r²SCAN+rVV10 single point with band energies, 3 runs (70 atoms, 75 k-points, spin-polarised): from 70 s (bands at 10 k-points) to 1.8 min (bands at 42 k-points) on 16 vCPUs (AMD EPYC), summing to 4.1 min.", "Together these used 4.1 vCPU-hours."]}}